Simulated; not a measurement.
{"material": "amorphous SiO₂/largely crystalline HfO₂ with an oxide layer of 50% Ba and 50% Yb", "family": "dipole layers between amorphous silica and largely crystalline hafnia", "design": {"dopant": "Ba", "codopant": "Yb", "share": 50}, "added_cations_1e14_per_cm2": {"Ba": 3.63, "Yb": 3.63}, "method": "Learned potentials made this structure. NEP89 quenched the two films, and PET-MAD relaxed them, and then, with every mass set to 25 u, melted the middle of the stack at 5000 K, held it at 3200 K for 4.5 ps, cooled it to 1400 K in 9 ps and then to 100 K, and relaxed it. r²SCAN in VASP at 420 eV (PAW, Γ point, dipole correction) then relaxed it for up to 12 steps, towards 0.12 eV/Å. Atoms tagged 0 stayed where the potentials put them, and those tagged 2 moved as one body. A threshold shift is the vacuum step of a blank, which is the same stack with a layer of HfO₂, less this stack's. The learned potential is poor for open 4f shells, so it melted Lu in place of Yb, and only the DFT relaxation tells the two apart. There Yb is trivalent, with its 4f electrons held in the core, so their levels are left out of the gap. Our DFT code has no PAW file of Eu, Gd or Yb with 4f in the core, so VASP calculated these cells. The undoped ones are our DFT code's.", "check_against_measurements": "This method missed its check: for six elements, differences between mean shifts were 0.32 V off, where 0.25 was allowed and predicting no change gives 0.44. That supports a large change's direction, and not its size. The other quantities are unchecked. No measured shift was compared for Ba. No measured shift was compared for Yb.", "limits": "There is no silicon channel, gate metal or fixed charge, and the layer was put at the interface by hand. The potentials have no explicit long-range electrostatics. PET-MAD's energies favour large dipoles more than r²SCAN's do, so it probably exaggerates differences between layers. The slab's free faces can set its gap. The melt's height is fixed by an assumed volume for each oxide, which the added thickness mostly repeats.", "note": "This is one small glass. Its step scatters from glass to glass by 0.6 to 1.2 V, depending on the layer, so only the mean of many is a prediction. A state's shares are of its weight inside VASP's PAW spheres, and another division would give other shares.", "zero_of_the_shifts": "The blank only adds HfO₂ to HfO₂, which should shift nothing, yet its vacuum step lies 0.26 ± 0.05 V from that of the stack with no layer, for an unknown cause. So the zero of these shifts is unsure by about that much, and those from the blank were mostly more negative than the measured ones.", "threshold_shift_of_all_cells_V": {"mean": -0.922, "standard_error": 0.08, "cells": 127, "mean_from_the_stack_with_no_layer": -0.654}, "r2SCAN": {"vacuum_step_hafnia_less_silica_eV": 0.011, "slab_gap_eV": 4.013, "highest_filled_state_shares": {"Si": 0.0, "O": 0.94, "Hf": 0.06, "Yb": 0.0, "Ba": 0.0}, "lowest_empty_state_shares": {"Si": 0.36, "O": 0.53, "Hf": 0.02, "Yb": 0.05, "Ba": 0.03}, "threshold_shift_V": -1.278, "largest_force_left_eV_per_angstrom": 0.148, "dopants": {"Ba": {"effective_coordination_number": 6.49, "oxygen_bond_angstrom": 2.801, "share_of_its_oxygens_on_Si": 0.59, "share_of_its_oxygens_on_Hf": 0.62}, "Yb": {"effective_coordination_number": 5.5, "oxygen_bond_angstrom": 2.238, "share_of_its_oxygens_on_Si": 0.29, "share_of_its_oxygens_on_Hf": 0.79}}, "Si_O_Si_bridges": 42, "oxygens_on_one_Si": 12, "O_O_bonds": 0}, "structure_from_the_learned_potentials": {"cell_angstrom": [10.5, 10.5, 30.0], "elements": "Si O Si O O O O O O Si O O Si O O O Si O O O Si O O O Si O O O O O Si O Si Si Si Si Si Si O O O O O Si Si O O O Si O O Si O Si Si O O Si O Si O O O O Si O O O O O Si O O O O Hf O O O O Hf O O Hf O Hf Hf O O O O O Hf O Hf O Hf O Hf Hf Hf O Hf O Hf O Hf O Hf O O Hf O O Hf O Hf O O O O O O Hf Hf Hf Hf O O O O Hf O O O O O O O O O Hf O O O Yb O Yb O Ba O Yb Ba O O O Yb O Ba Ba O O", "tags": "110101100111101110000000111110101111000111001001001010011001101110010001122221121222121211112112111212122211222112112211121112211222222211112212111111111111111111", "positions_angstrom": [[7.728, 5.914, 14.649], [9.627, 4.268, 16.523], [9.562, 9.841, 6.755], [0.042, 7.625, 12.148], [8.583, 8.67, 6.146], [8.233, 4.399, 14.301], [2.738, 3.755, 15.094], [3.155, 3.699, 8.31], [9.185, 4.072, 6.05], [1.931, 4.213, 11.092], [3.6, 10.022, 12.386], [1.609, 8.198, 10.123], [8.214, 7.961, 9.769], [2.905, 9.26, 8.042], [4.223, 9.072, 10.102], [5.876, 3.274, 10.348], [3.09, 8.168, 9.364], [1.441, 1.63, 7.745], [7.373, 2.01, 6.229], [2.531, 6.176, 7.76], [7.741, 3.559, 6.681], [5.068, 5.57, 8.039], [2.299, 7.861, 5.819], [6.284, 1.317, 8.501], [2.992, 9.904, 13.918], [3.128, 0.834, 14.665], [9.688, 7.256, 9.69], [3.548, 4.293, 10.838], [8.54, 0.121, 12.596], [8.574, 0.166, 7.771], [7.705, 0.182, 11.243], [7.752, 3.458, 8.336], [4.825, 9.378, 11.544], [6.953, 2.487, 9.438], [5.007, 3.905, 11.605], [9.215, 3.423, 15.19], [7.122, 0.737, 7.244], [2.515, 6.272, 6.142], [0.587, 4.054, 7.765], [6.11, 10.366, 11.476], [4.903, 3.094, 12.958], [3.621, 6.625, 9.685], [2.121, 0.061, 5.841], [1.067, 1.28, 6.176], [6.369, 6.769, 12.01], [4.037, 5.784, 5.665], [10.129, 0.573, 5.842], [1.141, 5.589, 10.713], [3.575, 5.255, 8.594], [0.416, 9.106, 7.266], [5.628, 5.383, 11.882], [7.108, 8.424, 6.845], [8.029, 6.176, 17.985], [5.492, 5.781, 6.479], [1.964, 9.177, 6.716], [8.397, 9.492, 10.31], [5.358, 8.024, 12.295], [1.657, 3.068, 8.482], [7.347, 8.009, 8.405], [1.534, 4.151, 14.129], [7.288, 7.088, 10.747], [6.373, 9.893, 6.686], [2.463, 7.081, 18.608], [1.385, 3.016, 10.085], [0.488, 7.102, 10.701], [0.985, 2.749, 5.467], [1.237, 5.369, 5.594], [7.906, 1.623, 10.467], [6.233, 7.219, 6.213], [6.572, 4.59, 6.153], [0.334, 4.105, 6.164], [7.358, 6.756, 13.298], [0.183, 3.278, 14.465], [2.358, 8.272, 22.712], [0.595, 3.338, 24.527], [4.107, 7.158, 22.999], [5.853, 5.752, 22.513], [8.92, 1.723, 18.349], [4.232, 1.474, 20.719], [7.611, 0.532, 24.464], [6.155, 0.504, 20.405], [4.103, 3.342, 24.526], [0.602, 0.53, 24.47], [4.101, 1.907, 23.001], [3.954, 4.364, 20.174], [0.607, 7.155, 23.006], [9.48, 6.41, 20.262], [7.599, 3.341, 24.523], [7.535, 6.758, 20.765], [1.704, 3.696, 12.569], [0.532, 1.813, 20.952], [2.398, 2.334, 19.065], [9.35, 4.491, 24.1], [0.477, 10.422, 19.25], [5.658, 5.494, 20.427], [2.346, 0.495, 22.515], [9.326, 0.938, 20.108], [2.055, 9.872, 16.939], [6.406, 4.887, 17.428], [2.349, 4.49, 24.1], [2.193, 0.838, 20.324], [5.851, 3.023, 22.705], [1.187, 8.742, 18.305], [4.1, 5.782, 24.467], [0.597, 1.905, 22.998], [4.113, 8.59, 24.527], [9.874, 6.104, 17.273], [8.031, 9.944, 19.953], [5.852, 4.492, 24.094], [7.607, 8.591, 24.525], [5.858, 8.275, 22.704], [4.027, 10.352, 16.443], [3.933, 8.93, 14.815], [9.35, 5.751, 22.52], [4.207, 8.128, 19.208], [5.907, 1.337, 18.58], [9.36, 9.743, 24.096], [9.361, 8.273, 22.712], [0.09, 5.261, 19.055], [5.76, 0.719, 15.619], [0.725, 7.458, 16.544], [0.612, 8.588, 24.533], [6.348, 4.018, 19.269], [4.358, 2.834, 18.749], [7.419, 1.323, 17.054], [7.602, 1.907, 22.994], [5.86, 9.74, 24.096], [5.572, 6.569, 18.696], [4.434, 4.392, 17.349], [5.854, 0.498, 22.513], [7.598, 5.784, 24.472], [7.607, 7.158, 23.0], [4.104, 0.532, 24.469], [2.348, 3.019, 22.715], [9.356, 0.498, 22.509], [2.343, 5.747, 22.517], [3.78, 1.781, 17.033], [6.43, 5.966, 15.608], [4.072, 6.889, 20.877], [7.68, 9.797, 17.001], [0.601, 5.78, 24.477], [2.358, 9.741, 24.101], [7.618, 1.811, 20.93], [9.349, 3.025, 22.707], [5.721, 9.125, 19.957], [0.37, 7.543, 14.294], [4.78, 8.763, 17.385], [2.233, 5.642, 20.255], [1.46, 9.377, 13.793], [1.012, 1.873, 16.896], [2.793, 9.522, 19.584], [7.421, 8.402, 18.595], [3.464, 6.479, 16.066], [8.989, 6.788, 15.247], [1.379, 5.764, 14.223], [8.765, 1.922, 15.534], [4.652, 2.644, 15.151], [9.724, 7.833, 18.773], [0.463, 10.417, 11.627], [7.049, 9.389, 14.518], [6.564, 3.158, 16.444], [0.677, 7.076, 20.945]]}, "structure_after_r2SCAN": {"cell_angstrom": [10.5, 10.5, 30.0], "elements": "Si O Si O O O O O O Si O O Si O O O Si O O O Si O O O Si O O O O O Si O Si Si Si Si Si Si O O O O O Si Si O O O Si O O Si O Si Si O O Si O Si O O O O Si O O O O O Si O O O O Hf O O O O Hf O O Hf O Hf Hf O O O O O Hf O Hf O Hf O Hf Hf Hf O Hf O Hf O Hf O Hf O O Hf O O Hf O Hf O O O O O O Hf Hf Hf Hf O O O O Hf O O O O O O O O O Hf O O O Yb O Yb O Ba O Yb Ba O O O Yb O Ba Ba O O", "tags": "110101100111101110000000111110101111000111001001001010011001101110010001122221121222121211112112111212122211222112112211121112211222222211112212111111111111111111", "positions_angstrom": [[7.773, 6.194, 14.651], [9.732, 4.63, 16.538], [9.562, 9.841, 6.755], [0.07, 7.768, 12.142], [8.583, 8.67, 6.146], [8.29, 4.68, 14.334], [2.839, 4.076, 15.077], [3.155, 3.699, 8.31], [9.185, 4.072, 6.05], [1.936, 4.322, 11.066], [3.614, 10.222, 12.386], [1.598, 8.265, 10.104], [8.198, 8.019, 9.781], [2.905, 9.26, 8.042], [4.182, 9.17, 10.128], [5.877, 3.34, 10.323], [3.092, 8.226, 9.387], [1.441, 1.63, 7.745], [7.373, 2.01, 6.229], [2.531, 6.176, 7.76], [7.741, 3.559, 6.681], [5.068, 5.57, 8.039], [2.299, 7.861, 5.819], [6.284, 1.317, 8.501], [3.014, 10.174, 13.927], [3.164, 1.116, 14.656], [9.666, 7.308, 9.702], [3.554, 4.398, 10.726], [8.538, 0.16, 12.612], [8.574, 0.166, 7.771], [7.705, 0.228, 11.26], [7.752, 3.458, 8.336], [4.8, 9.495, 11.561], [6.941, 2.505, 9.442], [5.008, 4.02, 11.558], [9.301, 3.748, 15.23], [7.122, 0.737, 7.244], [2.515, 6.272, 6.142], [0.587, 4.054, 7.765], [6.107, 10.445, 11.451], [4.879, 3.232, 12.918], [3.64, 6.697, 9.646], [2.121, 0.061, 5.841], [1.067, 1.28, 6.176], [6.331, 6.896, 12.015], [4.037, 5.784, 5.665], [10.129, 0.573, 5.842], [1.12, 5.674, 10.664], [3.575, 5.255, 8.594], [0.416, 9.106, 7.266], [5.604, 5.501, 11.853], [7.108, 8.424, 6.845], [8.088, 6.559, 17.941], [5.492, 5.781, 6.479], [1.964, 9.177, 6.716], [8.385, 9.553, 10.302], [5.287, 8.121, 12.301], [1.657, 3.068, 8.482], [7.347, 8.009, 8.405], [1.608, 4.427, 14.123], [7.238, 7.186, 10.741], [6.373, 9.893, 6.686], [2.558, 7.49, 18.614], [1.383, 3.082, 10.093], [0.476, 7.193, 10.703], [0.985, 2.749, 5.467], [1.237, 5.369, 5.594], [7.909, 1.667, 10.469], [6.233, 7.219, 6.213], [6.572, 4.59, 6.153], [0.334, 4.105, 6.164], [7.35, 6.94, 13.27], [0.256, 3.572, 14.484], [2.477, 8.755, 22.686], [0.714, 3.821, 24.501], [4.226, 7.641, 22.972], [5.972, 6.234, 22.486], [8.992, 2.073, 18.355], [4.333, 1.907, 20.708], [7.73, 1.014, 24.437], [6.272, 0.935, 20.41], [4.222, 3.825, 24.499], [0.721, 1.012, 24.443], [4.22, 2.39, 22.974], [4.062, 4.798, 20.17], [0.726, 7.638, 22.979], [9.599, 6.818, 20.3], [7.718, 3.824, 24.496], [7.652, 7.225, 20.728], [1.79, 3.908, 12.577], [0.639, 2.252, 20.932], [2.49, 2.731, 19.072], [9.469, 4.974, 24.074], [0.567, 10.806, 19.295], [5.745, 5.925, 20.425], [2.465, 0.978, 22.489], [9.424, 1.349, 20.134], [2.08, 10.228, 16.961], [6.473, 5.261, 17.453], [2.468, 4.973, 24.074], [2.291, 1.243, 20.333], [5.97, 3.506, 22.679], [1.255, 9.117, 18.352], [4.219, 6.265, 24.44], [0.716, 2.388, 22.972], [4.232, 9.073, 24.5], [9.935, 6.457, 17.305], [8.116, 10.363, 20.017], [5.971, 4.975, 24.068], [7.726, 9.074, 24.498], [5.977, 8.758, 22.677], [4.04, 10.705, 16.443], [3.972, 9.228, 14.834], [9.469, 6.234, 22.493], [4.3, 8.547, 19.184], [6.007, 1.775, 18.605], [9.479, 10.226, 24.07], [9.48, 8.756, 22.685], [0.174, 5.66, 19.086], [5.806, 1.042, 15.649], [0.779, 7.776, 16.54], [0.731, 9.071, 24.506], [6.456, 4.454, 19.289], [4.432, 3.218, 18.764], [7.483, 1.676, 17.079], [7.722, 2.39, 22.968], [5.979, 10.223, 24.069], [5.666, 6.985, 18.698], [4.505, 4.775, 17.389], [5.974, 0.981, 22.486], [7.717, 6.266, 24.446], [7.726, 7.641, 22.973], [4.223, 1.014, 24.442], [2.467, 3.502, 22.689], [9.475, 0.981, 22.482], [2.462, 6.23, 22.49], [3.851, 2.13, 17.041], [6.474, 6.293, 15.609], [4.182, 7.331, 20.862], [7.749, 10.156, 17.06], [0.72, 6.263, 24.451], [2.478, 10.223, 24.074], [7.733, 2.26, 20.914], [9.468, 3.508, 22.68], [5.785, 9.583, 19.908], [0.399, 7.804, 14.31], [4.829, 9.134, 17.351], [2.348, 6.065, 20.263], [1.485, 9.632, 13.79], [1.035, 2.2, 16.973], [2.886, 9.936, 19.565], [7.521, 8.778, 18.689], [3.482, 6.787, 16.085], [9.023, 7.095, 15.224], [1.414, 6.036, 14.192], [8.833, 2.256, 15.584], [4.724, 2.942, 15.156], [9.812, 8.206, 18.779], [0.455, 10.519, 11.618], [6.989, 9.561, 14.668], [6.621, 3.521, 16.472], [0.795, 7.535, 20.922]]}, "run_times": ["melt and quench of 2 cells with the learned potential PET-MAD, 64 runs (162 atoms): 2,030 to 5,521 s each on 4 vCPUs (AMD EPYC, Intel Xeon).", "r²SCAN relaxation in VASP, 128 runs (162 atoms): 865 to 6,816 s each on 16 vCPUs (AMD EPYC, Intel Xeon).", "HSE06 single point in VASP, 4 runs (162 atoms): 1,138 to 2,024 s each on 16 vCPUs (AMD EPYC, Intel Xeon)."]}